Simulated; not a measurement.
{"formula": "Nb2Mn3Ir", "space_group": "C2/m", "property": "magnetic ordering temperature, exchange couplings and magnons", "method": {"name": "r²SCAN linear response, with a classical Monte Carlo", "program": "The DFT code and UppASD 6.0.2"}, "notes": ["The spins are turned slightly, with all the electrons free to relax, and the energy is mapped on E = −Σ J e·e over pairs of unit vectors, so a positive J favours parallel spins.", "The response is on a k-mesh of 500 points, with 132 empty bands and a smearing of 0.1 eV.", "The model leaves out anisotropy, which can hold a collinear order against a small gain.", "The Curie–Weiss temperature is much rougher than an ordering temperature, and can have the wrong sign where couplings compete.", "A coupling's neighbours are the number of such pairs that an atom of its first site has, on average.", "An element's sites are numbered as they come in the structure.", "The values leave out spin–orbit coupling.", "The remaining notes are on the crystal's structure and ground state.", "A non-collinear magnetic order, of which none was calculated, may be lower.", "r²SCAN can give a metal moments that are too large, or that the real one lacks, and can choose the wrong order.", "r²SCAN's large moments on Mn made several metals' volumes over 5% too large in our tests."], "caution": "Some of these results are doubtful; see the notes after them.", "values": {"neel_temperature_K": null, "mean_field_temperature_K": null, "curie_weiss_temperature_K": -1190, "model_keeps_the_order": false, "magnon_bandwidth_meV": null, "mean_spins_with_what_they_induce_μB": {"Mn1": 2.62, "Mn2": 2.65}, "chief_couplings": [{"pair": "Mn1–Mn2", "distance_Å": 2.49, "neighbours": 1, "spins": "opposed", "J_meV": -96.0}, {"pair": "Mn1–Mn2", "distance_Å": 2.49, "neighbours": 2, "spins": "opposed", "J_meV": -41.2}, {"pair": "Mn1–Mn2", "distance_Å": 2.49, "neighbours": 1, "spins": "parallel", "J_meV": -6.1}, {"pair": "Mn1–Mn2", "distance_Å": 4.42, "neighbours": 4, "spins": "75% opposed", "J_meV": {"from": -29.7, "to": -10.9}}, {"pair": "Mn2–Mn2", "distance_Å": 2.5, "neighbours": 1, "spins": "opposed", "J_meV": -96.2}, {"pair": "Mn2–Mn2", "distance_Å": 2.5, "neighbours": 1, "spins": "parallel", "J_meV": -6.1}, {"pair": "Mn2–Mn2", "distance_Å": 4.41, "neighbours": 1, "spins": "opposed", "J_meV": -18.8}, {"pair": "Mn2–Mn2", "distance_Å": 4.41, "neighbours": 1, "spins": "parallel", "J_meV": -10.9}, {"pair": "Mn2–Mn2", "distance_Å": 5.07, "neighbours": 2, "spins": "half opposed", "J_meV": 25.6}, {"pair": "Mn2–Mn2", "distance_Å": 5.07, "neighbours": 4, "spins": "25% opposed", "J_meV": -9.4}, {"pair": "Mn1–Mn1", "distance_Å": 5.07, "neighbours": 2, "spins": "parallel", "J_meV": 22.4}, {"pair": "Mn1–Mn1", "distance_Å": 5.07, "neighbours": 4, "spins": "half opposed", "J_meV": -11.5}]}, "structure": {"cell": {"a": 8.624, "b": 5.002, "c": 5.075, "beta": 124.66}, "sites": [["Nb", "4i", 0.3753, 0, 0.6281], ["Mn", "2a", 0, 0, 0], ["Mn", "4e", 0.25, 0.25, 0], ["Ir", "2c", 0, 0, 0.5]], "relaxed_in": "r²SCAN", "starting_structure": "a calculated one from the Alexandria database"}, "ground_state": {"method": "r²SCAN", "program": "dft", "energy_above_hull_meV_per_atom": 29, "magnetic_order": "antiferromagnetic"}, "notes_on_the_results": {"notes": ["In this calculation it is a metal.", "All of one atom's couplings add up to: Mn1 +242, Mn2 +134 meV. In such a sum each counts as positive where it favours this order. The model fades them out between 7 and 14 Å, and each sum is of the faded ones, though the chief couplings are given whole. Couplings that aren't listed change these sums markedly. Pairs that the crystal's symmetry relates have different couplings in this order, which no Heisenberg model on a rigid lattice would give. One cause may be that the order strains the cell, so that the pairs' lengths differ from those listed by up to 0.09 Å. The couplings are therefore averaged, and then add up to: Mn1 +177, Mn2 +25.6 meV. In the model, parallel spins lie 192 meV per spin above this order, with the structure held.", "Cooled in UppASD, the model ends in a spiral or canted state, 54 meV per spin below this order. That gain is 58.7% of the cooled state's energy. In that state the Mn1–Mn2 pairs at 2.49 Å that are opposed in this order have a mean cosine of −0.44, and the Mn2–Mn2 pairs at 2.50 Å that are parallel in this order have a mean cosine of −0.64. That is for the averaged couplings. With those that were calculated, a small turn lowers this order's energy markedly, so a canted state or another order may lie lower.", "In a classical Monte Carlo (UppASD) the cooled state orders at 379 K, against 761 K in mean field. Since that state isn't the collinear order that was calculated, neither of its temperatures is given as a value. Couplings from small turns may not hold so far from the calculated order, so they suggest only that turning some spins would lower it.", "The remaining notes are on the crystal's structure and ground state.", "The crystal's structure is within 0.1 Å of space group R-3m.", "Another structure of this formula, one from Alexandria in space group P6_3/mmc, lies 24 meV per atom below the crystal.", "In its magnetic order, a distortion strains the crystal by up to 0.5% and shifts atoms by up to 0.07 Å, which is averaged out in the structure that is given."]}, "run_times": {"this_property": ["r²SCAN single point (12 atoms, 96 k-points, spin-polarised, light settings): 16 s on 16 vCPUs (Intel Xeon).", "r²SCAN single point with exchange couplings (12 atoms, 500 k-points, spin-polarised): 3.9 h on 16 vCPUs (Intel Xeon).", "UppASD, classical Heisenberg Monte Carlo temperature scan with the model's ground state (6 spins and 1,138 couplings per cell, supercells of some thousands of spins): 71 s on 16 vCPUs (AMD EPYC).", "Together these used 63 vCPU-hours."]}}